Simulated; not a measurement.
{"formula": "AgPd2Se3", "space_group": "P-3m1", "property": "plasma frequency and Fermi velocity", "method": {"name": "r²SCAN", "program": "The DFT code and BoltzTraP2 26.3.1", "known_error": "In our tests on 28 metals, its plasma frequencies missed the measured ones by 13% in the median and were mostly too high, most of all in the magnets Fe and FeSn, at 1.7 and 2.6 times the measured."}, "notes": ["BoltzTraP2 interpolated the bands from 2054 irreducible k-points. The sums over the Fermi surface are at 300 K, without spin–orbit coupling. The plasma frequency is Drude's, unscreened. All electrons are taken to have one mean free path λ, which isn't calculated. Correlations that make electrons heavier are left out.", "The remaining notes are on the crystal's structure and ground state.", "r²SCAN puts Cu's and Ag's filled d levels too high, so such a compound's gap is typically 0.6 to 1.1 eV too narrow, and can close."], "caution": "Some of these results are doubtful; see the notes after them.", "values": {"plasma_frequency_eV": 0.59, "rms_fermi_velocity_1e5_m_per_s": 2.69, "resistivity_times_mean_free_path_1e-16_ohm_m2": 509, "lowest_plasma_frequency_eV": 0.36, "highest_plasma_frequency_eV": 0.68, "resistivity_times_mean_free_path_along_best_axis_1e-16_ohm_m2": 421, "resistivity_times_mean_free_path_along_worst_axis_1e-16_ohm_m2": 875}, "structure": {"cell": {"a": 7.376, "c": 5.226}, "sites": [["Ag", "2d", "1/3", "2/3", 0.359], ["Pd", "1a", 0, 0, 0], ["Pd", "3e", 0.5, 0, 0], ["Se", "6i", 0.1737, 0.8263, 0.7555]], "relaxed_in": "r²SCAN", "starting_structure": "a calculated one from the Open Quantum Materials Database"}, "ground_state": {"method": "r²SCAN", "program": "dft", "energy_above_hull_meV_per_atom": 2, "magnetic_order": "none"}, "notes_on_the_results": {"notes": ["The plasma frequency is 0.68 eV in the ab plane and 0.36 along c, with a root mean square of 0.59. On their own k-mesh, these sums have 0.038 states per eV and atom at the Fermi level.", "The resistivity times λ is 421 × 10⁻¹⁶ Ω m² in the ab plane and 875 along c, with a harmonic mean of 509.", "In this method it has few carriers, whose number rests on a slight overlap of the bands, so these figures are only rough."]}, "run_times": {"this_property": ["r²SCAN single point with band energies, 10 runs (12 atoms, 243 k-points): from 7 s (bands at 53 k-points) to 64 s (bands at 1,027 k-points) on 16 vCPUs, summing to 5.6 min.", "BoltzTraP2, band interpolation and Boltzmann transport, 5 runs (12 atoms, 4 bands): from 4 s (53 irreducible k-points) to 38 s (2,054 irreducible k-points) on 4 vCPUs (AMD EPYC), summing to 58 s.", "Together these used 93 vCPU-minutes."]}}